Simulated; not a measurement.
{"material": "amorphous SiO₂/largely crystalline HfO₂ with an oxide layer of 75% Dy and 25% Sm", "family": "dipole layers between amorphous silica and largely crystalline hafnia", "design": {"dopant": "Dy", "codopant": "Sm", "share": 25}, "added_cations_1e14_per_cm2": {"Dy": 5.44, "Sm": 1.81}, "method": "Learned potentials made this structure. NEP89 quenched the two films, and PET-MAD relaxed them, and then, with every mass set to 25 u, melted the middle of the stack at 5000 K, held it at 3200 K for 4.5 ps, cooled it to 1400 K in 9 ps and then to 100 K, and relaxed it. r²SCAN in our DFT code at 500 eV (PAW, Γ point, dipole correction) then relaxed it for up to 12 steps, towards 0.12 eV/Å. Atoms tagged 0 stayed where the potentials put them, and those tagged 2 moved as one body. The undoped stacks' and crystalline oxides' values were calculated beforehand in our DFT code, with the same PAW files. A threshold shift is the vacuum step of a blank, which is the same stack with a layer of HfO₂, less this stack's. The learned potential is poor for open 4f shells, so it melted Y in place of Dy, and only the DFT relaxation tells the two apart. There Dy is trivalent, with its 4f electrons held in the core, so their levels are left out of the gap. The learned potential is poor for open 4f shells, so it melted Y in place of Sm, and only the DFT relaxation tells the two apart. There Sm is trivalent, with its 4f electrons held in the core, so their levels are left out of the gap.", "check_against_measurements": "This method missed its check: for six elements, differences between mean shifts were 0.32 V off, where 0.25 was allowed and predicting no change gives 0.44. That supports a large change's direction, and not its size. The other quantities are unchecked. Measured with Dy alone, in other stacks: about −0.25 V from a 1 nm cap, of which an unknown share reached the interface (Van Elshocht et al., Journal of Vacuum Science and Technology B 27, 209, 2009). No measured shift was compared for Sm.", "limits": "There is no silicon channel, gate metal or fixed charge, and the layer was put at the interface by hand. The potentials have no explicit long-range electrostatics. PET-MAD's energies favour large dipoles more than r²SCAN's do, so it probably exaggerates differences between layers. The slab's free faces can set its gap. The melt's height is fixed by an assumed volume for each oxide, which the added thickness mostly repeats.", "note": "This is one small glass. Its step scatters from glass to glass by 0.6 to 1.2 V, depending on the layer, so only the mean of many is a prediction. A state's shares are as our DFT code divides it among the atoms, and another division would give other shares.", "caution": "Some of these results are doubtful; see the notes after them.", "zero_of_the_shifts": "The blank only adds HfO₂ to HfO₂, which should shift nothing, yet its vacuum step lies 0.26 ± 0.05 V from that of the stack with no layer, for an unknown cause. So the zero of these shifts is unsure by about that much, and those from the blank were mostly more negative than the measured ones.", "threshold_shift_of_all_cells_V": {"mean": -0.396, "standard_error": 0.062, "cells": 128, "mean_from_the_stack_with_no_layer": -0.131}, "r2SCAN": {"vacuum_step_hafnia_less_silica_eV": -1.812, "slab_gap_eV": 3.451, "highest_filled_state_shares": {"Si": 0.03, "O": 0.94, "Hf": 0.0, "Dy": 0.01, "Sm": 0.02}, "lowest_empty_state_shares": {"Si": 0.0, "O": 0.4, "Hf": 0.6, "Dy": 0.0, "Sm": 0.0}, "threshold_shift_V": 0.408, "largest_force_left_eV_per_angstrom": 0.042, "dopants": {"Dy": {"effective_coordination_number": 5.17, "oxygen_bond_angstrom": 2.261, "share_of_its_oxygens_on_Si": 0.48, "share_of_its_oxygens_on_Hf": 0.52}, "Sm": {"effective_coordination_number": 4.85, "oxygen_bond_angstrom": 2.316, "share_of_its_oxygens_on_Si": 0.83, "share_of_its_oxygens_on_Hf": 0.08}}, "Si_O_Si_bridges": 42, "oxygens_on_one_Si": 13, "O_O_bonds": 0}, "structure_from_the_learned_potentials": {"cell_angstrom": [10.5, 10.5, 29.0], "elements": "Si O Si O O Si Si O Si O O O O Si O Si O O O O Si O Si O O Si Si Si O O O O Si O O Si O O O Si O O O Si O Si O O O O O O O Si Si O O O O O O O Si Si Si O Si O O Si O O O Hf O O O Hf Hf O Hf O O O O O O O O O O Hf O O O Hf O O O Hf O O O O O Hf O O O Hf O Hf O Hf Hf O Hf O O O O O Hf Hf O Hf Hf O O O Hf O Hf Hf O O Hf O O O Hf O Hf Hf O O O O Dy Dy Sm Dy O O O Dy Sm O Dy O O Dy O O", "tags": "00001100011011111111101000011110101011010100110101001100111000000000110012211121221212212221111111212211222122122122121112221111221221122122211111111111111111111111", "positions_angstrom": [[4.75, 7.036, 8.532], [2.42, 5.132, 5.786], [0.911, 1.338, 6.051], [9.968, 1.146, 5.282], [5.365, 3.639, 12.302], [7.438, 5.746, 9.238], [4.015, 5.354, 6.164], [6.361, 6.863, 8.742], [9.177, 10.267, 5.715], [10.245, 8.404, 9.586], [6.37, 1.995, 14.196], [8.077, 5.046, 7.885], [0.934, 4.134, 10.541], [3.778, 0.948, 10.87], [6.9, 4.733, 10.436], [8.232, 7.928, 15.248], [2.393, 4.463, 12.673], [8.061, 9.129, 14.202], [4.516, 1.003, 9.417], [2.273, 8.563, 9.249], [1.779, 4.775, 9.231], [4.184, 5.686, 7.773], [3.208, 8.466, 10.663], [8.884, 2.545, 7.997], [4.571, 6.675, 5.376], [6.017, 2.934, 6.139], [1.333, 4.062, 6.38], [5.142, 2.278, 13.175], [2.193, 7.742, 11.757], [8.017, 9.153, 10.772], [2.837, 10.157, 11.038], [9.097, 10.41, 7.355], [8.513, 5.031, 14.421], [2.568, 8.235, 5.395], [2.792, 2.21, 11.169], [8.727, 3.839, 7.024], [8.164, 0.868, 12.113], [7.03, 0.962, 9.644], [7.56, 3.459, 5.934], [9.166, 7.94, 10.664], [10.188, 4.301, 6.386], [8.0, 6.573, 14.401], [1.618, 2.688, 5.545], [0.97, 7.788, 8.748], [1.099, 6.186, 8.936], [8.194, 0.355, 10.618], [4.386, 8.223, 7.472], [10.124, 5.012, 14.183], [6.209, 0.022, 7.391], [9.57, 0.726, 9.793], [0.701, 8.116, 7.213], [10.209, 9.089, 5.194], [3.19, 4.606, 10.058], [2.423, 3.754, 11.241], [6.171, 10.5, 5.761], [0.667, 1.459, 7.651], [8.541, 6.593, 10.028], [4.019, 2.638, 14.298], [4.154, 7.266, 9.967], [5.818, 1.536, 5.299], [7.659, 10.104, 5.185], [1.819, 3.884, 7.901], [4.148, 8.184, 5.849], [5.887, 1.155, 8.5], [1.2, 8.951, 5.909], [4.926, 4.071, 5.746], [9.696, 1.158, 8.241], [5.078, 9.391, 5.26], [9.702, 7.525, 12.107], [6.532, 4.77, 12.045], [1.77, 10.483, 5.921], [5.759, 2.565, 7.71], [6.405, 9.426, 18.107], [4.316, 2.488, 23.391], [0.316, 9.492, 21.802], [4.753, 4.247, 16.234], [1.008, 0.74, 19.905], [5.346, 9.517, 19.798], [6.982, 7.738, 22.288], [3.784, 7.845, 16.81], [4.318, 5.987, 23.39], [3.173, 0.739, 23.812], [8.993, 9.873, 18.608], [5.615, 7.737, 23.76], [8.38, 4.343, 15.946], [0.318, 5.99, 21.802], [5.566, 9.491, 21.804], [6.579, 2.682, 17.736], [0.363, 4.238, 23.757], [8.092, 2.488, 21.999], [8.094, 5.989, 21.997], [0.44, 5.965, 19.612], [6.886, 7.837, 20.073], [9.752, 4.608, 18.736], [7.038, 0.661, 16.309], [5.35, 2.165, 16.108], [2.141, 4.476, 15.855], [3.715, 9.809, 18.722], [8.422, 4.239, 23.81], [7.827, 4.162, 18.216], [5.563, 2.49, 21.804], [3.174, 7.739, 23.812], [8.96, 2.262, 18.737], [6.886, 4.385, 20.05], [0.313, 2.487, 21.8], [9.568, 2.487, 23.387], [3.172, 4.239, 23.815], [5.098, 8.568, 14.356], [5.614, 4.238, 23.76], [9.57, 9.488, 23.39], [6.647, 0.611, 20.067], [9.567, 5.987, 23.387], [0.366, 0.74, 23.759], [3.172, 4.11, 17.514], [1.731, 4.239, 22.286], [2.844, 9.49, 22.0], [3.013, 7.7, 18.656], [5.566, 5.988, 21.803], [7.012, 7.965, 16.325], [1.543, 7.76, 20.202], [1.473, 4.222, 20.134], [8.424, 0.74, 23.815], [4.318, 9.489, 23.389], [6.981, 0.739, 22.289], [1.272, 2.684, 17.758], [0.199, 9.357, 19.605], [7.976, 7.995, 18.224], [7.118, 6.085, 18.154], [2.841, 2.49, 22.002], [2.845, 5.988, 22.0], [7.551, 0.868, 18.262], [5.614, 0.74, 23.762], [1.73, 0.738, 22.285], [5.714, 6.037, 19.711], [4.052, 5.546, 18.72], [8.093, 9.489, 22.006], [1.733, 7.739, 22.286], [3.817, 2.243, 17.556], [8.424, 7.736, 23.814], [0.365, 7.74, 23.758], [6.98, 4.239, 22.286], [4.389, 0.34, 16.017], [5.258, 9.069, 16.238], [0.316, 2.626, 19.502], [10.017, 1.745, 15.116], [5.883, 6.15, 12.531], [7.746, 4.375, 13.123], [2.176, 6.92, 14.283], [2.469, 0.449, 17.144], [3.672, 4.93, 14.39], [6.402, 8.227, 12.583], [8.286, 0.864, 14.288], [1.349, 9.074, 17.994], [9.61, 7.494, 19.341], [4.829, 1.051, 12.155], [0.099, 3.523, 15.906], [0.867, 6.209, 12.595], [1.948, 9.629, 15.334], [3.054, 8.921, 13.481], [4.412, 7.686, 20.047], [4.547, 8.746, 11.778], [1.217, 7.768, 16.078], [9.459, 7.86, 16.325], [1.588, 6.288, 17.986]]}, "structure_after_r2SCAN": {"cell_angstrom": [10.5, 10.5, 29.0], "elements": "Si O Si O O Si Si O Si O O O O Si O Si O O O O Si O Si O O Si Si Si O O O O Si O O Si O O O Si O O O Si O Si O O O O O O O Si Si O O O O O O O Si Si Si O Si O O Si O O O Hf O O O Hf Hf O Hf O O O O O O O O O O Hf O O O Hf O O O Hf O O O O O Hf O O O Hf O Hf O Hf Hf O Hf O O O O O Hf Hf O Hf Hf O O O Hf O Hf Hf O O Hf O O O Hf O Hf Hf O O O O Dy Dy Sm Dy O O O Dy Sm O Dy O O Dy O O", "tags": "00001100011011111111101000011110101011010100110101001100111000000000110012211121221212212221111111212211222122122122121112221111221221122122211111111111111111111111", "positions_angstrom": [[4.75, 7.036, 8.532], [2.42, 5.132, 5.786], [0.911, 1.338, 6.051], [9.968, 1.146, 5.282], [5.565, 3.332, 11.899], [7.484, 5.803, 9.193], [4.015, 5.354, 6.164], [6.361, 6.863, 8.742], [9.177, 10.267, 5.715], [10.338, 8.497, 9.633], [6.419, 1.946, 14.06], [8.077, 5.046, 7.885], [0.98, 4.153, 10.559], [3.753, 0.884, 10.842], [6.973, 4.877, 10.436], [8.261, 7.94, 15.051], [2.506, 4.443, 12.618], [8.12, 9.146, 14.014], [4.522, 0.944, 9.409], [2.312, 8.562, 9.161], [1.81, 4.775, 9.226], [4.184, 5.686, 7.773], [3.207, 8.444, 10.575], [8.884, 2.545, 7.997], [4.571, 6.675, 5.376], [6.017, 2.934, 6.139], [1.333, 4.062, 6.38], [5.215, 2.222, 13.017], [2.197, 7.767, 11.685], [8.031, 9.214, 10.701], [2.783, 10.119, 11.012], [9.097, 10.41, 7.355], [8.472, 5.067, 14.294], [2.568, 8.235, 5.395], [2.792, 2.168, 11.111], [8.727, 3.839, 7.024], [8.212, 0.948, 12.061], [7.042, 1.006, 9.628], [7.56, 3.459, 5.934], [9.18, 8.016, 10.61], [10.188, 4.301, 6.386], [7.892, 6.592, 14.216], [1.618, 2.688, 5.545], [0.97, 7.788, 8.748], [1.099, 6.193, 8.996], [8.21, 0.404, 10.586], [4.386, 8.223, 7.472], [10.088, 5.084, 14.114], [6.209, 0.022, 7.391], [9.599, 0.747, 9.79], [0.701, 8.116, 7.213], [10.209, 9.089, 5.194], [3.235, 4.546, 10.003], [2.485, 3.716, 11.206], [6.171, 10.5, 5.761], [0.667, 1.459, 7.651], [8.615, 6.705, 9.861], [4.162, 2.821, 14.102], [4.078, 7.146, 9.942], [5.818, 1.536, 5.299], [7.659, 10.104, 5.185], [1.819, 3.884, 7.901], [4.148, 8.184, 5.849], [5.887, 1.155, 8.5], [1.2, 8.951, 5.909], [4.926, 4.071, 5.746], [9.696, 1.158, 8.241], [5.078, 9.391, 5.26], [9.604, 7.522, 12.062], [6.494, 4.655, 11.976], [1.77, 10.483, 5.921], [5.759, 2.565, 7.71], [6.356, 9.431, 17.945], [4.307, 2.532, 23.129], [0.306, 9.536, 21.541], [4.765, 4.322, 16.122], [0.981, 0.762, 19.681], [5.252, 9.632, 19.563], [6.973, 7.782, 22.026], [3.848, 8.075, 16.615], [4.309, 6.031, 23.128], [3.164, 0.783, 23.551], [8.984, 9.899, 18.342], [5.606, 7.781, 23.499], [8.304, 4.408, 15.806], [0.309, 6.034, 21.54], [5.557, 9.535, 21.542], [6.639, 2.684, 17.443], [0.354, 4.282, 23.496], [8.083, 2.532, 21.737], [8.085, 6.033, 21.736], [0.443, 6.001, 19.317], [6.904, 7.842, 19.862], [9.805, 4.643, 18.324], [6.889, 0.523, 16.125], [5.291, 2.24, 15.896], [2.149, 4.5, 15.689], [3.619, 9.966, 18.56], [8.413, 4.282, 23.548], [7.821, 4.198, 17.968], [5.554, 2.534, 21.542], [3.165, 7.783, 23.55], [8.937, 2.304, 18.568], [6.876, 4.43, 19.802], [0.304, 2.531, 21.538], [9.558, 2.531, 23.125], [3.162, 4.283, 23.553], [5.143, 8.613, 14.165], [5.604, 4.281, 23.498], [9.561, 9.531, 23.129], [6.644, 0.676, 19.826], [9.558, 6.031, 23.126], [0.357, 0.783, 23.498], [3.161, 4.14, 17.33], [1.722, 4.283, 22.025], [2.835, 9.533, 21.738], [3.025, 7.764, 18.386], [5.557, 6.032, 21.541], [7.065, 8.068, 16.135], [1.544, 7.793, 19.941], [1.45, 4.262, 19.874], [8.415, 0.784, 23.553], [4.309, 9.533, 23.127], [6.972, 0.782, 22.027], [1.294, 2.648, 17.559], [0.194, 9.38, 19.34], [7.941, 8.018, 18.043], [7.088, 6.119, 17.91], [2.832, 2.533, 21.74], [2.836, 6.031, 21.739], [7.544, 0.886, 18.05], [5.605, 0.784, 23.5], [1.721, 0.782, 22.024], [5.708, 6.094, 19.457], [4.016, 5.636, 18.502], [8.084, 9.533, 21.745], [1.723, 7.782, 22.024], [3.826, 2.267, 17.354], [8.414, 7.78, 23.552], [0.356, 7.784, 23.497], [6.971, 4.282, 22.024], [4.281, 0.432, 15.678], [5.365, 9.288, 15.99], [0.307, 2.634, 19.273], [9.945, 1.821, 15.174], [5.63, 5.858, 12.639], [7.749, 4.349, 13.017], [2.296, 6.947, 14.142], [2.406, 0.502, 16.886], [3.771, 5.124, 14.254], [6.437, 8.041, 12.434], [8.332, 0.857, 14.195], [1.33, 9.114, 17.737], [9.606, 7.52, 19.11], [4.732, 0.913, 12.186], [0.071, 3.639, 15.868], [0.862, 6.15, 12.425], [1.864, 9.682, 15.079], [3.094, 9.022, 13.337], [4.433, 7.773, 19.769], [4.603, 8.746, 11.566], [1.218, 7.804, 15.836], [9.509, 7.786, 16.068], [1.595, 6.356, 17.722]]}, "notes_on_the_results": {"known_limit": "Where our DFT code holds a lanthanide's 4f shell in the core, it uses pslibrary's PAW files with an added f projector. That projector was set by agreement with VASP, so a repeat in VASP isn't wholly independent. "}, "run_times": ["melt and quench of 2 cells with the learned potential PET-MAD, 64 runs (164 atoms): 2,102 to 5,793 s each on 4 vCPUs (AMD EPYC, Intel Xeon).", "r²SCAN relaxation in our DFT code, 128 runs (164 atoms): 162 to 1,256 s each on 16 vCPUs (AMD EPYC, Intel Xeon).", "HSE06 single point in our DFT code, 4 runs (164 atoms): 432 to 1,277 s each on 16 vCPUs (AMD EPYC, Intel Xeon)."]}